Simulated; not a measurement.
{"formula": "Ir3Si5", "space_group": "P2_1/c", "property": "point defect", "of": {"defect": "C on Si's site", "site": ["Si", "4e", 0.4473, 0.2197, 0.3066]}, "method": {"name": "HSE06 supercell at one k-point, with the atoms held where r²SCAN left them after a search in PBEsol, and corrected for its size", "program": "VASP 6.6.1, with our DFT code for the band gap and the permittivities, and pydefect 0.10.1 for the correction", "known_error": "This sort of defect wasn't checked systematically, but donors' levels deeper than 0.1 eV were 0.3 eV from measured ones on average, and anion vacancies' 0.5 eV."}, "notes": ["An electron that might trap itself beside it wasn't sought. Only the nearest neighbours are listed, so longer bonds may be left out.", "The remaining notes are on the crystal's structure and ground state.", "In an intermetallic compound, boride, carbide or silicide of a transition metal, the gap in r²SCAN can be too wide as well as too narrow."], "caution": "Some of these results are doubtful; see the notes after them.", "values": {"host_band_gap_eV": 1.5, "stable_charges": null, "transition_levels": [{"charges": "0/-2", "above_valence_band_eV": null, "below_conduction_band_eV": null}]}, "structure": {"cell": {"a": 6.427, "b": 14.223, "c": 11.563, "beta": 116.51}, "sites": [["Ir", "4e", 0.0491, 0.2475, 0.2557], ["Ir", "4e", 0.0801, 0.5432, 0.2725], ["Ir", "4e", 0.2332, 0.6642, 0.9941], ["Ir", "4e", 0.236, 0.6662, 0.6329], ["Ir", "4e", 0.4283, 0.0983, 0.1111], ["Ir", "4e", 0.4324, 0.0933, 0.6033], ["Si", "4e", 0.0482, 0.1495, 0.0912], ["Si", "4e", 0.0732, 0.1573, 0.4316], ["Si", "4e", 0.1339, 0.1094, 0.6716], ["Si", "4e", 0.1387, 0.1133, 0.8912], ["Si", "4e", 0.2569, 0.5105, 0.924], ["Si", "4e", 0.2587, 0.5123, 0.7052], ["Si", "4e", 0.328, 0.5566, 0.165], ["Si", "4e", 0.3507, 0.5627, 0.5086], ["Si", "4e", 0.3827, 0.7482, 0.8562], ["Si", "4e", 0.4473, 0.2197, 0.3066]], "relaxed_in": "r²SCAN", "starting_structure": "a calculated one from the Materials Project"}, "ground_state": {"method": "r²SCAN", "program": "our DFT code", "energy_above_hull_meV_per_atom": 0, "magnetic_order": "none"}, "notes_on_the_results": {"notes": ["Charges from +2 to −2 were calculated, in a supercell of 128 atoms whose images lie 11.6 Å apart. There, at one mean-value k-point, away from Γ, VASP relaxed 16 defect structures with PBEsol, and then, with r²SCAN, the best at each charge that the defect held. A relaxation stops, often at its first step in the second functional, once it is predicted to gain under 4 meV more in the first or 8 meV in the second, and that gain is counted. One that runs out of steps may have up to 50 meV left. The size correction (after Kumagai and Oba) uses a static permittivity of 29 to 33 by axis. Of three sites it is on the one that is lowest at a charge of 0, by 0.15 and 0.51 eV in PBEsol. Its other charges were started only there, and on another site its levels may differ. Of the ten sites that Si has, only three were calculated.", "VASP then ran HSE06 on two of the defect's structures and on the perfect cell, with the atoms held. Those are the states that were stable in r²SCAN or might become so, and the hybrid hasn't tested any other charge. The valence-band top is the perfect cell's highest level, moved by r²SCAN's step from its k-point to the true top, and the gap of 1.5 eV is HSE06's by our DFT code. These values leave out spin–orbit coupling, which narrows the ground state's gap by 0.06 eV.", "As the Fermi level rises through the gap, the defect's charge seems to go from 0 to −2. (0/−2) isn't settled: at a charge of −1, its hole might trap itself in so polar a crystal, and no distortion that would trap it was calculated. Whatever that state's energy, the charges 0 and −2 cross 1.29 eV above the valence-band top and 0.21 eV below the conduction-band bottom. The charge of 0 may not be stable at all, since the state at a charge of −1 may lie lower. No positive state was found to be stable in the gap.", "Counting from the valence-band top, the study from r²SCAN's energies, in the same gap, has (0/−2) unsettled at 1.33 eV.", "At a charge of 0, it has 3 Ir at 2.07 to 2.11 Å, where Si had 4 Ir at 2.39 to 2.80 Å and 3 Si at 2.60 to 2.84 Å, and lies 0.7 Å off the site. At a charge of −2, it has 2 Si at 1.95 to 2.69 Å and 3 Ir at 2.16 to 2.45 Å, where Si had 4 Ir at 2.39 to 2.80 Å and 3 Si at 2.60 to 2.84 Å, and lies 0.3 Å off the site."]}, "run_times": {"this_property": ["Our DFT code, r²SCAN single point (64 atoms, 12 k-points): 14 s on 16 vCPUs (AMD EPYC).", "Our DFT code, HSE06 single point with band energies (64 atoms, 6 k-points, bands at 3 k-points): 5.0 min on 32 vCPUs (AMD EPYC).", "Our DFT code, r²SCAN single point with band energies (64 atoms, 24 k-points, bands at 4 k-points): 25 s on 16 vCPUs (AMD EPYC).", "Our DFT code, r²SCAN DFPT Γ-point phonons, permittivity and Born charges with their ground state (64 atoms, 36 k-points, further k-points of its own for the field's response): 37 min on 16 vCPUs (AMD EPYC).", "pydefect, finite-size charge corrections, 15 runs: 2 to 3 s each on 4 vCPUs, summing to 35 s.", "Its runs, timed or not, include those on the perfect crystal, and the semilocal search for the defect's structures."]}}